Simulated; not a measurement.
{"formula": "GaO", "space_group": "P4_12_12", "property": "point defect", "of": {"defect": "Cl on O's site"}, "method": {"name": "HSE06 supercell at one k-point, with the atoms held where r²SCAN left them after a search in PBEsol, and corrected for its size", "program": "VASP 6.6.1, with our DFT code for the band gap and the permittivities, and pydefect 0.10.1 for the correction"}, "notes": ["Charges from +1 to −1 were calculated, in a supercell of 64 atoms whose images lie 10.7 Å apart. There, at one mean-value k-point, away from Γ, VASP relaxed twelve defect structures with PBEsol, and then, with r²SCAN, the best at each charge that the defect held. A relaxation stops, often at its first step in the second functional, once it is predicted to gain under 4 meV more in the first or 8 meV in the second, and that gain is counted. One that runs out of steps may have up to 50 meV left. The size correction (after Kumagai and Oba) uses a static permittivity of 6.7 to 7.2 by axis.", "The remaining notes are on the crystal's structure and ground state.", "The crystal lies 61 meV per atom above another structure of this formula, one from our own calculations in space group Pbca.", "The gap in r²SCAN is typically 20 to 30% too narrow, by our tests."], "caution": "Some of these results are doubtful; see the notes after them.", "values": {"host_band_gap_eV": 4.86, "stable_charges": [1, -1], "transition_levels": [{"charges": "+1/-1", "above_valence_band_eV": 3.24, "below_conduction_band_eV": 1.62}]}, "structure": {"cell": {"a": 5.351, "c": 8.961}, "sites": [["Ga", "8b", 0.0532, 0.1641, 0.1523], ["O", "8b", 0.0587, 0.7375, 0.4604]], "relaxed_in": "r²SCAN", "starting_structure": "a calculated one from the Alexandria database"}, "ground_state": {"method": "r²SCAN", "program": "our DFT code", "energy_above_hull_meV_per_atom": 61, "magnetic_order": "none"}, "notes_on_the_results": {"notes": ["VASP then ran HSE06 on three of the defect's structures and on the perfect cell, with the atoms held. Those are the states that were stable in r²SCAN or might become so, and the hybrid hasn't tested any other charge. The valence-band top is the perfect cell's highest level, moved by r²SCAN's step from its k-point to the true top, and the gap of 4.9 eV is HSE06's by our DFT code.", "As the Fermi level rises through the gap, the defect's charge goes from +1 to −1. (+1/−1) lies 3.24 eV above the valence-band top and 1.62 eV below the conduction-band bottom. It takes more than one electron at once (negative U), and there the charge 0 lies 0.46 eV higher.", "Counting from the valence-band top, the study from r²SCAN's energies, in the same gap, has (+1/−1) at 3.08 eV.", "At a charge of +1, it has 3 Ga at 2.36 to 2.48 Å and 1 O at 2.85 Å, where O had 3 Ga at 1.86 to 1.92 Å and 1 O at 2.53 Å, and lies 0.5 Å off the site. At a charge of −1, it has 3 Ga at 2.36 to 2.81 Å and 2 O at 2.77 Å, where O had 3 Ga at 1.86 to 1.92 Å and 1 O at 2.91 Å (of which 1 Ga is now 3.26 Å away), and lies 2.1 Å off the site, and one O atom has moved 0.9 Å away from the defect's site.", "At a charge of −1 it has moved so far that it is really an interstitial beside a vacancy. Only the nearest neighbours are listed, so longer bonds may be left out.", "HSE06 often makes so wide a gap too narrow, by a few tenths of an eV or, in the widest, by over 2 eV, so levels may lie further from one edge or both than is given, and one just inside the true gap may be missed."], "on_the_method": {"known_error": "Twenty donors' levels were 0.13 eV from measured ones on average, but the eight deeper than 0.1 eV were 0.3 off and the worst 1.2."}}, "run_times": {"this_property": ["Our DFT code, r²SCAN single point (16 atoms, 36 k-points): 9 s on 4 vCPUs (Intel Xeon).", "Our DFT code, HSE06 single point with band energies (16 atoms, 32 k-points, bands at 2 k-points): 55 s on 16 vCPUs (Intel Xeon).", "Our DFT code, r²SCAN single point with band energies (16 atoms, 72 k-points, bands at 4 k-points): 16 s on 4 vCPUs (Intel Xeon).", "Our DFT code, r²SCAN DFPT Γ-point phonons, permittivity and Born charges with their ground state (16 atoms, 36 k-points, further k-points of its own for the field's response): 52 s on 16 vCPUs (AMD EPYC).", "pydefect, finite-size charge corrections, 13 runs: 2 to 3 s each on 4 vCPUs (AMD EPYC), summing to 28 s.", "Its runs, timed or not, include those on the perfect crystal, and the semilocal search for the defect's structures."]}}